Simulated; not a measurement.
{"property": "binding of a point defect to a dislocation", "host": "Si", "host_structure": "diamond-cubic", "dislocation": "30° Shockley partial", "burgers_vector": "1/6⟨112⟩, 2.22 Å long", "line": "⟨110⟩", "glide_plane": "{111}", "form": "glide set, with its core atoms paired along the line", "defect": "Se in place of Si", "series": ["Substitutes for Si, and its vacancy, at the 30° Shockley partial in Si, by defect", "Se in place of Si at the dislocations of Si, by dislocation", "Substitutional Se at the 30° Shockley partial in diamond-cubic elements, by host"], "definition": "The defect's energy in the perfect crystal less that at its best place found at the core, each over the same cell without it, so that a positive value means attraction. The defect is defined by the atoms added and removed, and may take any shape. The main value has the Fermi level at the middle of each method's own gap, and on each side the charge that HSE06 makes stable there, among those found. The cores' own bands keep their filling.", "cell": "A periodic cell of 576 atoms, 15.4 Å long along the line, has two straight dislocations of opposite sign, joined by a ribbon of intrinsic stacking fault. Each lies 18 Å from the nearest other, and the cell was strained to cancel its mean stress, except along the line. One dislocation takes the defect.", "method": "Plane-wave PAW DFT in our DFT code, at 0 K, with no vibrations or spin–orbit coupling. Every run has a cutoff of 330 eV (the middle of its fade, and below the program's default for many elements) and Gaussian smearing of 0.01 eV. r²SCAN relaxed the structures, at its own lattice. The values in HSE06 and a dielectric-dependent r²SCAN hybrid (8.5% exact exchange, which is 1/ε∞ in r²SCAN) are single points on those. Each supercell's energy follows our DFT code's search for lower electronic states, magnetic ones included. The reference is a perfect supercell of 576 atoms with the same length along the line. Forces are under 0.02 eV/Å, at the k-point (¼, ¼, ¼). Charged cells have Kumagai and Oba's correction, with r²SCAN's static permittivity (a mean of 11.7), and the two cells are aligned by the potential at the atoms farthest from the cores. A charge counts only where our own test finds its carriers bound to the defect, and not spread through the cell or along a core. A carrier that only a hybrid's own relaxation would trap is missed.", "search": "At the core the learned potential PET-MAD made 79 relaxations, from unlike sites and from random leaps. At each charge of the main search another learned potential relaxed 59 starts. DFT relaxed 18 structures: the lowest of those and some sites picked for their strain or bonding, and at other charges its own lowest and some with a bond opened, and some for their likeness to the crystal's best. The perfect crystal was searched likewise, with 6 in DFT.", "known_errors": "This kind of calculation missed its small check against measurements. In Si, r²SCAN binds neutral O 44% and neutral B 90% more strongly than measured, and neutral Au 53% more weakly, though measurements average over sites. A weaker check of sites, mostly against images of nitride alloys, passed with 9 of 10: in eight cases in GaN, AlN and diamond (four from one experiment) r²SCAN puts the solute on the observed side of the core, as its size alone would, and in GaN it picks the dislocation that gathers more Al, but not the one that gathers more Mg. Binding energies in other hosts, and the charge levels, are unchecked. In 15 repeats, a cell with 1.8 times the atoms changed r²SCAN's binding by 0.025 eV (3%) on average, and by up to 0.08 eV (20%) for a charged dopant in GaAs. In 5, a longer line changed it by 0.016 eV (1%) on average. In 29 random cases, two searches from different seeds, one twice as wide and neither with exchanges of atoms, gave main values within 0.05 eV in 25. For a vacancy and an interstitial in SiC they differed by 0.6 and 0.7 eV (19 and 66%). In 6 cases the energy at some charge differed by over 0.1 eV, so the other charges and the levels are less sure. On 67 bindings in 14 semiconductors, r²SCAN in VASP differed by 0.024 eV (2%) on average, and at most by 0.18 eV (43%), for Cu in InP. That leaves out five in which VASP ended in another spin state, and those in which it gave no value. In 58 tests of r²SCAN, PBEsol and RPBE on small cells, these settings gave forces within 0.5% of those at 600 eV with the default cores.", "charge": {"at_the_core": 0, "in_the_perfect_crystal": 1}, "binding_energy_eV": {"r²SCAN": 0.76, "HSE06": 0.74, "dielectric-dependent r²SCAN hybrid": 0.78}, "agreement": "All find attraction. They span 0.04 eV, or 5% of their mean size.", "by_charge": {"+2": {"r²SCAN at the core": "4 Si at 2.45–2.57 Å, 0.0 μB, but not stable while the clean core is neutral, so the core itself may hold these carriers", "r²SCAN in the perfect crystal": "4 Si at 2.52 Å, 0.0 μB"}, "+1": {"r²SCAN at the core": "3 Si at 2.38–2.42 Å, 1.0 μB", "r²SCAN in the perfect crystal": "4 Si at 2.54 Å, 1.0 μB", "binding_eV": {"r²SCAN": 0.64, "HSE06": 0.64}}, "0": {"r²SCAN at the core": "3 Si at 2.34–2.73 Å, 0.0 μB", "r²SCAN in the perfect crystal": "4 Si at 2.55–2.56 Å, 0.0 μB", "binding_eV": {"r²SCAN": 0.95, "HSE06": 1.08}}, "−2": {"r²SCAN at the core": "leaves electrons in a band", "r²SCAN in the perfect crystal": "leaves electrons in a band"}}, "charge_levels": {"about": "Transitions between the charges that count, in eV above the perfect crystal's valence edge, so with no shallow, hydrogen-like ones. HSE06 has only the charges that r²SCAN makes stable in or near its gap, at the core or in the crystal. The core's are given only within the window in which the clean core stays neutral, as judged by the clean array's bands and by opening a bond to trap two carriers.", "r²SCAN": {"crystal's_gap": 0.77, "in_the_perfect_crystal": {"+2/+1": 0.23, "+1/0": 0.58}, "window": [0.14, 0.73], "at_the_core": {"+1/0": 0.27}, "binding_eV_with_the_Fermi_level_at_the_window's_ends": [0.55, 0.95]}, "HSE06": {"crystal's_gap": 1.15, "in_the_perfect_crystal": {"+2/+1": 0.56, "+1/0": 0.92}, "window": [0.16, 1.11], "at_the_core": {"+1/0": 0.48}, "binding_eV_with_the_Fermi_level_at_the_window's_ends": [0.24, 1.08]}}, "by_place": {"about": "r²SCAN's binding at each unlike place that it relaxed, with the charge 0 there and in the perfect crystal.", "columns": ["x from the core's middle (Å)", "y", "the clean site's volume (% over the crystal's)", "nearest atoms", "binding (eV)"], "rows": [[1.3, -0.4, 8.2, "3 Si at 2.34–2.73 Å", 0.95], [0.2, 0.8, 1.9, "3 Si at 2.34–2.55 Å", 0.86], [0.0, 0.8, 1.9, "3 Si at 2.38–2.43 Å", 0.82], [0.0, 0.8, 1.1, "4 Si at 2.38–2.75 Å", 0.57], [-1.9, -0.1, 8.3, "4 Si at 2.48–2.73 Å", 0.44], [-1.1, 3.9, -5.0, "4 Si at 2.43–2.57 Å", 0.12], [-9.5, -8.8, 0.1, "4 Si at 2.54–2.58 Å", 0.02, "between the dislocations"]]}, "structures_in_r²SCAN": {"about": "Of the main states. Atoms are given in Å from the guest, with z along the line, and at the core y normal to {111}. The crystal's nearest neighbours are 2.36 Å apart. A Löwdin charge depends on its basis, and suits only a comparison of the two places.", "clean_core": {"period_ang": 7.7, "in_7.70_ang_of_line": {"rings_of_3_4_5_or_7_atoms": {"5": 3}, "atoms_without_their_four_usual_neighbours": {}}, "shortest_and_longest_bonds_ang": {"Si–Si": [2.31, 2.46]}, "least_and_greatest_bond_angle_deg": [90, 126]}, "at_the_core": {"ang_from_the_core's_middle": 1.4, "side": "level with its middle", "clean_site's_Voronoi_volume_percent_over_the_crystal's": 8.2, "clean_site's_neighbours": {"Si": 4}, "electron's_potential_energy_at_the_clean_site_over_the_far_atoms'_eV": -0.14, "nearest_atoms": "3 Si at 2.34–2.73 Å", "ang_off_its_site": 1.24, "host_atoms_that_moved_over_0.3_bonds": 0, "Lowdin_charge_e": -0.11, "moment_added_to_the_cell_muB": 0.0, "atoms": ["Se 0.00 0.00 0.00", "Si 0.39 -2.27 0.41", "Si 1.87 0.96 -1.10", "Si -0.88 1.20 2.29", "Si 0.88 0.18 -3.07", "Si -1.88 -2.94 0.17", "Si -3.05 0.24 1.77", "Si 1.62 1.14 2.98", "Si -1.19 1.19 -3.25", "Si 1.59 -3.01 -1.45", "Si -3.12 0.23 -2.23", "Si -1.18 3.40 1.47", "Si 1.99 3.33 -0.74", "Si 0.48 -2.15 -3.35", "Si 1.55 -2.86 2.44", "Si -3.00 -2.12 -1.83", "Si 4.04 0.14 -1.04", "Si -2.99 -2.11 2.05"]}, "in_the_perfect_crystal": {"nearest_atoms": "4 Si at 2.54 Å", "ang_off_its_site": 0.0, "host_atoms_that_moved_over_0.3_bonds": 0, "Lowdin_charge_e": 0.04, "moment_added_to_the_cell_muB": 1.0, "guest's_Hirshfeld_moment_muB": 0.05, "charge_correction_eV": 0.07, "atoms": ["Se 0.00 0.00 0.00", "Si 0.00 2.54 0.00", "Si 1.20 -0.85 -2.07", "Si -2.39 -0.85 0.00", "Si 1.20 -0.85 2.07", "Si -0.02 0.01 -3.87", "Si -0.02 0.01 3.88", "Si -1.13 3.15 -1.95", "Si -2.22 -3.18 0.00", "Si -1.13 3.15 1.95", "Si 1.11 -3.18 -1.92", "Si -3.35 0.01 -1.95", "Si 2.26 3.15 0.00", "Si 1.11 -3.18 1.92", "Si -3.35 0.01 1.95", "Si 3.37 0.01 -1.92", "Si 3.37 0.01 1.92"]}}, "run_times": ["r²SCAN relaxation of the host alone in the dipole's cell, with a search for lower electronic states, in our DFT code (576 atoms): 293 s on 32 vCPUs (AMD EPYC).", "a search of a defect's sites and shapes, with the learned potential PET-MAD, 2 runs (576 atoms): 188 to 279 s each on 16 vCPUs (AMD EPYC).", "r²SCAN relaxation of the defect in the dipole's cell, with a search for lower electronic states, in our DFT code, 18 runs (576 atoms): 28 to 137 s each on one H100.", "relaxations with a learned potential, and not DFT, 8 runs (576 atoms): 3 to 11 s each on one shared H100.", "r²SCAN relaxation of the host after the guest has left, in the dipole's cell, with a search for lower electronic states, in our DFT code (576 atoms): 29 s on one H100.", "HSE06 single point of the defect in the dipole's cell, with a search for lower electronic states, in our DFT code, 3 runs (576 atoms): 52 to 54 s each on one H100.", "HSE06 single point of the host alone in the dipole's cell, with a search for lower electronic states, in our DFT code (576 atoms): 46 s on one H100.", "r²SCAN relaxation of carriers that the clean core traps, in the dipole's cell, with a search for lower electronic states, in our DFT code, 2 runs (576 atoms): 335 to 360 s each on 32 vCPUs (AMD EPYC).", "dielectric-dependent r²SCAN hybrid single point of the defect in the dipole's cell, with a search for lower electronic states, in our DFT code (576 atoms): 68 s on one H100.", "dielectric-dependent r²SCAN hybrid single point of the host alone in the dipole's cell, with a search for lower electronic states, in our DFT code (576 atoms): 57 s on one H200.", "r²SCAN relaxation of the host alone in the perfect supercell, with a search for lower electronic states, in our DFT code (576 atoms): 321 s on 32 vCPUs (AMD EPYC).", "r²SCAN relaxation of the defect in the perfect supercell, with a search for lower electronic states, in our DFT code, 6 runs (576 atoms): 30 to 69 s each on one H100.", "HSE06 single point of the defect in the perfect supercell, with a search for lower electronic states, in our DFT code, 3 runs (576 atoms): 51 to 53 s each on one H100.", "HSE06 single point of the host alone in the perfect supercell, with a search for lower electronic states, in our DFT code (576 atoms): 47 s on one H100.", "dielectric-dependent r²SCAN hybrid single point of the defect in the perfect supercell, with a search for lower electronic states, in our DFT code (576 atoms): 69 s on one H100.", "dielectric-dependent r²SCAN hybrid single point of the host alone in the perfect supercell, with a search for lower electronic states, in our DFT code (576 atoms): 56 s on one H200."]}